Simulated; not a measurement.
{"formula": "CoSb3", "space_group": "Im-3", "property": "the electronic and static permittivities, Born charges and optical vibrations at Γ", "method": {"name": "the dielectric response, starting from the crystal as relaxed in PBEsol", "program": "our DFT code", "as_run": ["Our DFT code calculated the response to a field and the vibrations at Γ by perturbation theory in PBEsol, for the relaxed crystal. The k-mesh may be coarse for the vibrations. It wasn't refined further, since a small error in their forces would change the static permittivity by under 4%."], "in_general": "Perturbation theory gives the electronic permittivity and, except in most magnets, the Born charges. Where it can't take the ground state's functional, another stands in. Harmonic vibrations give the ions' part. Against measurements, r²SCAN's electronic permittivity was typically 5% off (HSE06's 2%), at worst 31% high or 66% low, and the top frequency 3%. Across 120 crystals, r²SCAN's static permittivity was typically 4% off below 20, and 21% above. Our DFT code gives the electrons' response and force constants. A repeat uses VASP. Our own scripts take slopes where runs give only forces or Berry phases, impose symmetry and sum rules, find the modes, and apply Gonze and Lee's formulas.", "caveats": ["In our tests r²SCAN's ε∞ was 7% above measurement in GaAs, but 29% in Cu₂O, whose band edge has d states."]}, "caution": "Some of these results are doubtful; see the notes after them.", "values": {"electronic_permittivity": null, "static_permittivity": null, "refractive_index": null, "birefringence": null, "lowest_optical_vibration_at_Γ_in_cm⁻¹": null, "highest_vibration_at_Γ_without_the_longitudinal_shift_in_cm⁻¹": null, "highest_vibration_at_Γ_with_the_longitudinal_shift_in_cm⁻¹": null}, "structure": {"cell": {"a": 8.984}, "sites": [["Co", "8c", 0.25, 0.25, 0.25], ["Sb", "24g", 0, 0.1597, 0.3333]], "relaxed_in": "PBEsol", "starting_structure": "a measured one from the Crystallography Open Database"}, "notes_on_the_results": {"notes": ["Our DFT code calculated the response to a field and the vibrations at Γ by perturbation theory in PBEsol, for the relaxed crystal. The k-mesh may be coarse for the vibrations. It wasn't refined further, since a small error in their forces would change the static permittivity by under 4%.", "This tool's values are printed only as calculated, and are too unsure to count as results. In PBEsol the least direct gap is only 0.27 eV, which is under the limit that we set for relying on the response to a field. The response to a field didn't converge with the k-points. Our DFT code puts the error of ε∞ at 13.", "Electronic permittivity ε∞, with the ions held: 32.74. Well below the gap and above the vibrations, the mean gives a refractive index of 5.722. In PBEsol, whose gaps are usually too narrow, the least direct gap is only 0.27 eV, so the index and the figures that follow from it may be too large. In our tests r²SCAN's ε∞ was 7% above measurement in GaAs, but 29% in Cu₂O, whose band edge has d states.", "Born charges in e, as means over directions: Co −6.62 (principal values −7.17, −7.17 and −5.51), Sb +2.21 (principal values +1.79, +1.87 and +2.96).", "Static permittivity, with the ions free and the cell held: 42.2. Of the 9.51 that the ions add to the mean, 3.52 comes from the vibration at 247 cm⁻¹ (kinetic energy 87% Co and 13% Sb), 2.39 from that at 120 cm⁻¹ (89% Sb and 11% Co) and 1.72 from that at 275 cm⁻¹ (85% Co and 15% Sb). The lowest vibration that adds 0.1 or more is at 79 cm⁻¹ (98% Sb), and adds 0.13. The polar vibrations' mean frequency, weighted by what each adds and taken over inverse squares, is 176 cm⁻¹.", "Optical vibrations at Γ, without the longitudinal shift, run from 79 to 275 cm⁻¹, and number 45. The lowest one's kinetic energy is 98% Sb, and the highest one's 85% Co and 15% Sb. With the field that a long polar wave brings, the highest frequency in any direction is 289 cm⁻¹."], "on_the_method": {"caveats": ["This tool's values are printed only as calculated, and are too unsure to count as results.", "In PBEsol, whose gaps are usually too narrow, the least direct gap is only 0.27 eV, so the index and the figures that follow from it may be too large."]}}, "run_times": {"this_calculation": ["Our DFT code, PBEsol DFPT Γ-point phonons, permittivity and Born charges with their ground state (16 atoms, 5×5×5 k-mesh, 10×10×10 k-mesh for the field's response in a reduced basis): 5.9 min on 16 vCPUs (AMD EPYC).", "Our DFT code, PBEsol DFPT permittivity and Born charges with their ground state (16 atoms, 8×8×8 k-mesh, 12×12×12 k-mesh for the field's response in a reduced basis): 2.0 min on 32 vCPUs (AMD EPYC).", "Together these used 2.6 vCPU-hours."]}}